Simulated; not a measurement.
{"molecule": "La(NH2)3", "what": "How triamidolanthanum ionises, takes up an electron and breaks into ions, in the gas", "formula": "H6LaN3", "ligands": {"NH2": "amido"}, "about": "Each species is calculated as one molecule in vacuum, in its lowest form found. Molecules are chosen to fill series, and some have never been made.", "series": ["The ions of M(NH2)3, in the gas", "The ions of LaX3, in the gas", "The ions of LaH₃₋ₙ(NH2)ₙ, in the gas", "The ions of LaEt₃₋ₙ(NH2)ₙ, in the gas", "The ions of LaBr₃₋ₙ(NH2)ₙ, in the gas", "The ions of La(NH2)ₙ, in the gas", "The ions of La(NH2)₃₋ₙ(NMe2)ₙ, in the gas", "The ions of La(NH2)₃₋ₙ(OEt)ₙ, in the gas", "Ions by the loss of NH2 from M(NH2)3, in the gas", "Ions by the loss of X from LaX3, in the gas", "Ions by the loss of NH2 from La(NH2)ₙ, in the gas"], "method": {"program": "PySCF 2.15.1, with density fitting. Our own code converges most of its orbitals, by direct minimisation, moves the atoms, and does some of its sums in a faster order.", "structures": "Relaxed in ωB97X-D3(BJ) and def2-TZVP (def2-SVP on C and H past 12 atoms), with core potentials beyond Kr, and with diffuse s and p functions for an anion. Differences of its forces gave the harmonic vibrations. Hirshfeld's charges and spins rest on spherical, spin-restricted Hartree–Fock atoms in their ground configurations, with fractional fillings.", "search": "A neutral's shapes, conformers and spins were searched with the learned potential OrbMol-v2, and then with DFT. Each ion was relaxed in its likely spins, first in def2-SVP, from the neutral's structure, from forms that the potential proposed and, with up to 8 atoms, from stretched and bent ones. It's the lowest form that any start reached, even if its bonds changed. Other isomers weren't searched for, and may lie lower.", "energies": "Differences of single points on those structures, with all electrons and scalar relativity (X2C), in x2c-TZVPPall with diffuse s, p and d functions (on H, x2c-TZVPall with a diffuse s). Each electronic state is the lowest found in ωB97X-D3(BJ), and the other methods start from it. Open shells are unrestricted, and so is a singlet where that was found to lower it. The main method is ωB97M-V, whose VV10 term is added after convergence, and B2GP-PLYP is a double hybrid. Each species has the spin that is lowest in ωB97M-V, unless all three other functionals put another lower. PBE0, and r²SCAN more so, tend to spread a hole or an extra electron too widely, which makes such ions too stable. An anion counts only if it holds its electron, in ωB97M-V and at its own structure, since the energy of one that doesn't depends on the basis.", "CCSD(T)": "On BHandHLYP's determinant of the same state, in x2c-QZVPPall with diffuse s to f functions (on H, x2c-TZVPPall with diffuse s and p). The empty orbitals are cut to the natural ones with fillings over about 10⁻⁴, and MP2 adds the rest. The valence is correlated, with the outer core of groups 1 to 12 and the filled d shell of groups 13 and 14. It isn't extrapolated to a complete basis.", "shared_terms": "Every method's value includes the same spin–orbit shift, from two-component X2C with Boettger's screening, in a split-valence basis, with 30% exact and 70% non-collinear Slater exchange, whose spin part is scaled where a transition metal's spin would otherwise change. In tests that scaling itself lowered a state by up to 0.14 eV (2% of an ionisation energy), and which states had it isn't recorded. The shift can also miss much of a degenerate level's lowering, which matters most in small radicals of heavy metals. Adiabatic values and thresholds are for 0 K, with the same unscaled zero-point energies. Vertical ones have none. An affinity is positive where the anion lies below the neutral.", "neutrals_whose_search_was_refined_in_PBE0-D3(BJ)_in_dft": ["La(NH2)3", "La(NH2)2", "NH2"]}, "checks_against_measurements": ["On 24 measured vertical ionisation energies of transition metals' compounds (d⁰ and d¹⁰ halides and oxides, metallocenes and two carbonyls), ωB97M-V is off by a mean of 0.22 eV (2.3%), which passes the limit of 5% that was set beforehand, as do its trends. It had no case like this one, so this counts as unchecked.", "On 23 measured adiabatic ionisation energies of transition metals' compounds (small oxides, carbonyls, Cp compounds and three monofluorides), ωB97M-V is off by a mean of 0.22 eV (2.9%), which passes the limit of 5% that was set beforehand, as do its trends. It had no case like this one, so this counts as unchecked.", "On 36 measured adiabatic electron affinities of transition metals' compounds (mostly oxides and carbonyls, with only two halides), ωB97M-V is off by a mean of 0.20 eV (9.8%), which passes the limit of 12% that was set beforehand, as do its trends. It had no case like this one, so this counts as unchecked.", "On 14 measured vertical detachment energies (two thirds of them of metal halides' closed-shell anions), ωB97M-V is off by a mean of 0.13 eV (2.7%), but that is too few to judge. It gave no value for 1 more. Its mean signed error is -2.0%, and its largest is 0.22 eV. Its differences between related molecules are 17% off, and 5 of the 5 that are clearly not zero have the right sign. The other methods' mean errors are PBE0-D3(BJ) 11.1% on 14, r²SCAN-D4 15.0% on 14, B2GP-PLYP-D3(BJ) 5.4% on 14, CCSD(T) 1.2% on 14.", "On 16 measured thresholds of dissociative ionisation (of halomethanes, three hydrides and three carbonyls), ωB97M-V is off by a mean of 0.25 eV (2.1%), which passes the limit of 3% that was set beforehand, as do its trends. It had no case like this one, so this counts as unchecked.", "Vertical affinities and the other thresholds have no check of their own."], "check_of_the_search": "120 of these molecules, of up to 25 atoms, were drawn at random and calculated again from other starts, with twice the search. Of 63 main-group ones, 59 kept their ionisation energies and adiabatic affinity within 0.05 eV (about 0.5% of an ionisation energy), and in 1 a value changed by over 0.2 eV or only one search found the ion. Of 57 with a transition metal, 54 kept their ionisation energies and adiabatic affinity within 0.05 eV (about 0.5% of an ionisation energy), and in none a value changed by over 0.2 eV or only one search found the ion.", "check_in_a_second_code": "Psi4 1.11 repeated ωB97M-V's single points for 56 small molecules drawn at random, from its own first guess and with no search for the electronic state. Of 99 adiabatic ionisation energies and affinities, 88 agree within 0.02 eV (about 0.2% of an ionisation energy, or 1% of an affinity), and 9 differ by over 0.1 eV. In 8 of those Psi4's total energies are the higher, as they would be if it stopped in a higher state. The median difference is 0.3 meV. ", "ionisation": {"vertical_ionisation_energy": {"eV": {"ωB97M-V": 8.41, "PBE0-D3(BJ)": 7.75, "r²SCAN-D4": 7.42, "B2GP-PLYP-D3(BJ)": 8.11, "CCSD(T)": 8.34}, "agreement": "They agree on its sign, and span 0.99 eV (12% of ωB97M-V's).", "of_which_eV": {"spin–orbit": 0.0}}, "adiabatic_ionisation_energy": {"eV": {"ωB97M-V": 7.63, "PBE0-D3(BJ)": 7.38, "r²SCAN-D4": 7.22, "B2GP-PLYP-D3(BJ)": 7.59, "CCSD(T)": 7.67}, "agreement": "They agree on its sign, and span 0.45 eV (6% of ωB97M-V's).", "of_which_eV": {"zero-point": 0.02, "spin–orbit": 0.0}}, "the_ion's_relaxation_from_the_neutral's_structure_in_ωB97M-V_eV": -0.79, "the_orbital_that_is_emptied_in_ωB97M-V": {"percent_on": {"N 2p": 97}, "rms_radius_Å": 2.5, "without_that_electron_it_is_a": "doublet"}}, "attachment": {"adiabatic_electron_affinity": {"eV": {"ωB97M-V": 0.13, "PBE0-D3(BJ)": 0.27, "r²SCAN-D4": 0.28, "B2GP-PLYP-D3(BJ)": 0.26, "CCSD(T)": 0.32}, "agreement": "They agree on its sign, and span 0.19 eV (146% of ωB97M-V's).", "of_which_eV": {"zero-point": 0.07, "spin–orbit": 0.0}}, "anion's_vertical_detachment_energy": {"eV": {"ωB97M-V": 0.3, "PBE0-D3(BJ)": 0.46, "r²SCAN-D4": 0.43, "B2GP-PLYP-D3(BJ)": 0.41, "CCSD(T)": 0.48}, "agreement": "They agree on its sign, and span 0.18 eV (60% of ωB97M-V's).", "of_which_eV": {"spin–orbit": 0.0}}, "the_extra_electron's_orbital_in_the_relaxed_anion_in_ωB97M-V": {"percent_on": {"La 6s": 45, "La 5d": 13, "beyond the free atoms' filled and partly filled shells": 39}, "rms_radius_Å": 3.7, "without_that_electron_it_is_a": "singlet"}, "notes": ["At the neutral's structure, La(NH2)3⁻ isn't bound in these calculations, so no vertical affinity is given."]}, "breaking": {"a_threshold_is": "The least energy that an electron has to bring, for two parts at rest in their lowest forms. An ion can appear later than that, since no barrier or rate of breaking is calculated, and attachment happens only at the molecule's resonances, which aren't calculated either. A negative threshold means that the step gives out energy. To break a bond into neutrals or an ion pair, an electron usually has to excite the molecule first, which can take several eV more than the energy given. Only the breaks that are listed were calculated, and another, such as one within a ligand or the loss of H2 or HX, may need less.", "breaks": [{"parts": [{"species": "La(NH2)2", "name": "diamidolanthanum", "spins": {"La(NH2)2": "doublet", "La(NH2)2⁺": "singlet", "La(NH2)2⁻": "singlet"}, "in_ωB97M-V_eV": {"adiabatic ionisation energy": 4.77, "adiabatic electron affinity": 0.64}}, {"species": "NH2", "name": "amino radical", "spins": {"NH2": "doublet", "NH2⁺": "triplet", "NH2⁻": "singlet"}, "in_ωB97M-V_eV": {"adiabatic ionisation energy": 11.11, "adiabatic electron affinity": 0.67}}], "thresholds": [{"bond dissociation energy at 0 K": "La(NH2)3 → La(NH2)2 + NH2", "eV": {"ωB97M-V": 4.11, "PBE0-D3(BJ)": 3.89, "r²SCAN-D4": 3.84, "B2GP-PLYP-D3(BJ)": 3.98, "CCSD(T)": 3.99}, "agreement": "They agree on its sign, and span 0.27 eV (7% of ωB97M-V's).", "of_which_eV": {"zero-point": -0.13, "spin–orbit": 0.0}}, {"dissociative ionisation": "e⁻ + La(NH2)3 → La(NH2)2⁺ + NH2 + 2 e⁻", "eV": {"ωB97M-V": 8.88, "PBE0-D3(BJ)": 8.75, "r²SCAN-D4": 8.64, "B2GP-PLYP-D3(BJ)": 8.87, "CCSD(T)": 8.88}, "agreement": "They agree on its sign, and span 0.24 eV (3% of ωB97M-V's).", "of_which_eV": {"zero-point": -0.1, "spin–orbit": 0.01}, "dissociation_energy_of_La(NH2)3⁺_into_these_in_ωB97M-V_eV": 1.25}, {"dissociative ionisation": "e⁻ + La(NH2)3 → La(NH2)2 + NH2⁺ + 2 e⁻", "eV": {"ωB97M-V": 15.22, "PBE0-D3(BJ)": 14.98, "r²SCAN-D4": 14.92, "B2GP-PLYP-D3(BJ)": 15.06, "CCSD(T)": 15.12}, "agreement": "They agree on its sign, and span 0.30 eV (2% of ωB97M-V's).", "of_which_eV": {"zero-point": -0.19, "spin–orbit": 0.0}, "dissociation_energy_of_La(NH2)3⁺_into_these_in_ωB97M-V_eV": 7.59}, {"dissociative attachment": "e⁻ + La(NH2)3 → La(NH2)2⁻ + NH2", "eV": {"ωB97M-V": 3.48, "PBE0-D3(BJ)": 3.33, "r²SCAN-D4": 3.38, "B2GP-PLYP-D3(BJ)": 3.34, "CCSD(T)": 3.19}, "agreement": "They agree on its sign, and span 0.29 eV (8% of ωB97M-V's).", "of_which_eV": {"zero-point": -0.16, "spin–orbit": 0.0}, "dissociation_energy_of_La(NH2)3⁻_into_these_in_ωB97M-V_eV": 3.61}, {"dissociative attachment": "e⁻ + La(NH2)3 → La(NH2)2 + NH2⁻", "eV": {"ωB97M-V": 3.44, "PBE0-D3(BJ)": 3.35, "r²SCAN-D4": 3.31, "B2GP-PLYP-D3(BJ)": 3.33, "CCSD(T)": 3.27}, "agreement": "They agree on its sign, and span 0.17 eV (5% of ωB97M-V's).", "of_which_eV": {"zero-point": -0.14, "spin–orbit": 0.0}, "dissociation_energy_of_La(NH2)3⁻_into_these_in_ωB97M-V_eV": 3.57}, {"ion pair": "e⁻ + La(NH2)3 → La(NH2)2⁺ + NH2⁻ + e⁻", "eV": {"ωB97M-V": 8.21, "PBE0-D3(BJ)": 8.21, "r²SCAN-D4": 8.11, "B2GP-PLYP-D3(BJ)": 8.22, "CCSD(T)": 8.16}, "agreement": "They agree on its sign, and span 0.11 eV (1% of ωB97M-V's).", "of_which_eV": {"zero-point": -0.11, "spin–orbit": 0.01}}]}], "notes": ["In ωB97M-V the lowest dissociative ionisation here is e⁻ + La(NH2)3 → La(NH2)2⁺ + NH2 + 2 e⁻, at 8.88 eV. It's the lowest in the other methods too.", "In ωB97M-V the lowest dissociative attachment here is e⁻ + La(NH2)3 → La(NH2)2 + NH2⁻, at 3.44 eV. Another is lower in PBE0-D3(BJ) and CCSD(T)."]}, "structures": [{"species": "La(NH2)3", "spin": "singlet", "in_ωB97X-D3(BJ)": {"parts": [{"part": "La", "count": 1, "Hirshfeld_charge_e": 0.98}, {"part": "NH2", "count": 3, "distances_Å": {"La–N": 2.316}, "Hirshfeld_charge_e": -0.33}], "angles_degrees": {"N–La–N": [120]}, "zero_point_energy_eV": 1.943, "atoms_Å": "La 0.000 0.000 0.000; N 1.710 0.521 -1.473; H 1.619 0.908 -2.406; H 2.707 0.411 -1.316; N 0.496 -0.866 2.091; H -0.162 -1.126 2.818; H 1.417 -1.060 2.469; N -2.205 0.365 -0.610; H -2.542 0.743 -1.489; H -3.032 0.184 -0.052"}}, {"species": "La(NH2)3⁺", "spin": "doublet", "⟨S²⟩_in_ωB97M-V": 0.77, "starts_relaxed": {"by the learned potential": 28, "by DFT": 2}, "in_ωB97X-D3(BJ)": {"parts": [{"part": "La", "count": 1, "Hirshfeld_charge_e": 1.24, "Hirshfeld_spin": -0.02}, {"part": "NH2", "count": 1, "distances_Å": {"La–N": 2.216}, "Hirshfeld_charge_e": -0.21, "Hirshfeld_spin": 0.0}, {"part": "NH2", "count": 2, "distances_Å": {"La–N": 2.372}, "Hirshfeld_charge_e": -0.01, "Hirshfeld_spin": 0.52}], "angles_degrees": {"N–La–N": [64, 105]}, "zero_point_energy_eV": 1.962, "atoms_Å": "La 0.000 0.000 0.000; N -1.992 0.932 -0.270; H -2.391 1.398 -1.078; H -2.703 0.963 0.455; N 0.572 0.459 2.255; H 1.341 0.091 2.809; H -0.103 0.834 2.919; N -0.363 -1.763 1.535; H 0.319 -2.346 2.014; H -1.236 -1.867 2.048"}}, {"species": "La(NH2)3⁻", "spin": "doublet", "⟨S²⟩_in_ωB97M-V": 0.75, "starts_relaxed": {"by the learned potential": 28, "by DFT": 2}, "in_ωB97X-D3(BJ)": {"parts": [{"part": "La", "count": 1, "Hirshfeld_charge_e": 0.16, "Hirshfeld_spin": 0.94}, {"part": "NH2", "count": 3, "distances_Å": {"La–N": 2.351}, "Hirshfeld_charge_e": -0.39, "Hirshfeld_spin": 0.02}], "angles_degrees": {"N–La–N": [110]}, "zero_point_energy_eV": 1.872, "atoms_Å": "La 0.000 0.000 0.000; N 1.611 1.437 -0.932; H 1.608 1.786 -1.886; H 2.461 1.786 -0.505; N 0.456 -0.357 2.279; H 1.332 -0.696 2.663; H -0.179 -0.258 3.064; N -2.146 0.926 -0.256; H -2.410 1.745 -0.793; H -3.008 0.541 0.117"}}], "run_times": ["ωB97X-D3(BJ) relaxations of a neutral species, with its vibrations, and its single points in four functionals and with spin–orbit coupling, and its ions at that structure, its Hartree–Fock orbitals and its dipole in small fields, in PySCF, 3 runs (3 to 10 atoms): 36 to 502 s each on 4 vCPUs (AMD EPYC).", "CCSD(T) in a quadruple-zeta basis, in PySCF, 8 runs (7 to 10 atoms): 79 to 1,429 s each on 8 vCPUs (AMD EPYC).", "search over the ions' shapes, conformers and spins, with the learned potential OrbMol-v2, 3 runs (3 to 10 atoms): 16 to 41 s each on 4 vCPUs (AMD EPYC).", "ωB97X-D3(BJ) relaxations of a cation, with its vibrations, and its single points in four functionals and with spin–orbit coupling, in PySCF, 3 runs (3 to 10 atoms): 22 to 683 s each on 4 vCPUs (AMD EPYC).", "ωB97X-D3(BJ) relaxations of an anion, with its vibrations, and its single points in four functionals and with spin–orbit coupling, in PySCF, 3 runs (3 to 10 atoms): 26 to 851 s each on 4 vCPUs (AMD EPYC).", "CCSD(T) in a quadruple-zeta basis, in PySCF, 3 runs (3 atoms): 9 to 10 s each on 4 vCPUs (AMD EPYC)."]}